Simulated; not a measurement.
{"formula": "BaScSe2F", "space_group": "P4/mmm", "property": "infrared spectrum", "method": {"name": "r²SCAN, from the harmonic vibrations at Γ and the Born charges", "program": "dft", "known_error": "In our tests of r²SCAN on 200 measured infrared and Raman lines of 41 crystals, half of the frequencies were within 1.6% and nine in ten within 7%, soft ones worst, but no intensity was compared with a measurement."}, "notes": ["By symmetry, the optical modes are 3A2u + 4Eu, seen in infrared spectra alone; and B2u, seen in neither.", "Only a few kinds of bond are examined in naming a mode's motion, so it may also stretch others.", "The lines are at their harmonic, transverse frequencies. Stability away from Γ wasn't calculated. Intensities are areas, averaged over directions and for a mole of the formula as it's written. A relative one has the largest as 100, and is null where symmetry forbids the line. Brackets give the direction of the field that is absorbed. Only the main shares of the kinetic energy are given.", "The remaining notes are on the crystal's structure and ground state.", "The gap in r²SCAN is typically 20 to 30% too narrow, by our tests."], "values": {"infrared_active_lines": 7, "strongest_line_cm-1": 178, "its_intensity_km_per_mol": 1212, "total_intensity_km_per_mol": 2861, "highest_polar_longitudinal_frequency_cm-1": 438, "lines": [{"frequency_cm-1": 63, "symmetry": "Eu (⊥ c)", "relative_intensity": 5, "raman_active": false, "kinetic_energy": "Ba 41%, Se 24%, F 22%"}, {"frequency_cm-1": 81, "symmetry": "B2u", "relative_intensity": null, "raman_active": false, "kinetic_energy": "Se 100%"}, {"frequency_cm-1": 89, "symmetry": "A2u (∥ c)", "relative_intensity": 7, "raman_active": false, "kinetic_energy": "Ba 61%, Se 20%"}, {"frequency_cm-1": 115, "symmetry": "Eu (⊥ c)", "relative_intensity": 36, "raman_active": false, "kinetic_energy": "Se 73%, Ba 19%"}, {"frequency_cm-1": 121, "symmetry": "A2u (∥ c)", "relative_intensity": 8, "raman_active": false, "kinetic_energy": "Sc 55%, Se 35%"}, {"frequency_cm-1": 178, "symmetry": "Eu (⊥ c)", "relative_intensity": 100, "raman_active": false, "kinetic_energy": "Sc 56%, F 42%"}, {"frequency_cm-1": 209, "symmetry": "Eu (⊥ c)", "relative_intensity": 30, "raman_active": false, "kinetic_energy": "Se 58%, F 29%"}, {"frequency_cm-1": 356, "symmetry": "A2u (∥ c)", "relative_intensity": 51, "raman_active": false, "kinetic_energy": "F 81%, Sc 18%", "motion": "stretches Sc–F"}]}, "structure": {"cell": {"a": 5.359, "c": 4.164}, "sites": [["Ba", "1a", 0, 0, 0], ["Sc", "1d", 0.5, 0.5, 0.5], ["Se", "2e", 0, 0.5, 0.5], ["F", "1c", 0.5, 0.5, 0]], "relaxed_in": "r²SCAN", "starting_structure": "a calculated one from the Alexandria database"}, "ground_state": {"method": "r²SCAN", "program": "dft", "energy_above_hull_meV_per_atom": 4, "magnetic_order": "none"}, "notes_on_the_results": {"notes": ["The Born charges, as means over directions and each element's atoms, are 2.72 for Ba, 4.59 for Sc, −2.75 for Se and −1.82 for F. A line's dipole needn't follow from the mean Born charges, since their principal values run from 3.15 to 5.31 for Sc, from −4.16 to −1.52 for Se and from −3.01 to −1.22 for F."]}, "run_times": {"this_property": ["r²SCAN DFPT Γ-point phonons, permittivity and Born charges with their ground state (5 atoms, 175 k-points, 640-point k-mesh for the density and further k-points of its own for the field's response): 34 s on 16 vCPUs (AMD EPYC)."]}}